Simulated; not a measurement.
{"formula": "Y8C4Bi", "space_group": "C2/m", "property": "electric field gradients and quadrupole couplings", "method": {"name": "r²SCAN", "program": "dft", "known_error": "In our tests on 74 crystals, none a known magnet or with a U, 83 quadrupole couplings lay typically 10% from the measured ones, but small ones can be far off, and in four salts with nearly degenerate d orbitals Fe's Mössbauer splittings were mostly 1.6 to 3 times too large."}, "notes": ["The gradients are for atoms at rest. Vzz is the tensor's principal value of largest size. A coupling is the size of eQVzz/h, for the isotope's tabulated quadrupole moment Q (Stone, IAEA, INDC(NDS)-0833, 2021, and for Bi arXiv:2503.19488). A site's number counts its element's sites in the structure's order. The gradients are calculated with harder PAW data than usual, which can change the gradients at elements other than Bi by about a tenth.", "Spin–orbit coupling is left out, which can move the gradients at and beside Bi. In our tests it moved some heavy elements' by next to nothing, and Bi's in Bi₂Se₃ by over half.", "The gradients are those of the magnetic state, whose order, uneven filling of the orbitals or slight distortion can give a site a gradient or an asymmetry that the structure's symmetry forbids. Where it makes a site's atoms differ, the largest is given. An NQR line leaves out the hyperfine field of that order, which would split it.", "The remaining notes are on the crystal's structure and ground state.", "r²SCAN can give a metal moments that are too large, or that the real one lacks, and can choose the wrong order."], "caution": "Some of these results are doubtful; see the notes after them.", "values": {"sites": {"Y1": {"Vzz_1e21_V_per_m2": 17.4, "asymmetry": 0.74}, "Y2": {"Vzz_1e21_V_per_m2": 3.0, "asymmetry": 0.45}, "Y3": {"Vzz_1e21_V_per_m2": 3.08, "asymmetry": 0.36}, "Y4": {"Vzz_1e21_V_per_m2": 16.6, "asymmetry": 0.81}, "C1": {"Vzz_1e21_V_per_m2": 0.91, "asymmetry": 0.16}, "C2": {"Vzz_1e21_V_per_m2": 0.84, "asymmetry": 0.41}, "Bi": {"Vzz_1e21_V_per_m2": 25.0, "asymmetry": 0.09, "Vzz_axis": "along b (towards a neighbouring Bi)", "isotope": "209Bi", "quadrupole_coupling_size_MHz": 255, "highest_NQR_line_MHz": 42.5}}}, "structure": {"cell": {"a": 17.699, "b": 3.701, "c": 12.469, "beta": 134.35}, "sites": [["Y", "4i", 0.0442, 0, 0.708], ["Y", "4i", 0.3084, 0, 0.9563], ["Y", "4i", 0.3475, 0, 0.6594], ["Y", "4i", 0.3482, 0, 0.392], ["C", "4i", 0.1542, 0, 0.4742], ["C", "4i", 0.3228, 0, 0.1667], ["Bi", "2a", 0, 0, 0]], "relaxed_in": "r²SCAN", "starting_structure": "a calculated one from the Alexandria database"}, "ground_state": {"method": "r²SCAN", "program": "dft", "energy_above_hull_meV_per_atom": 67, "magnetic_order": "ferromagnetic"}, "notes_on_the_results": {"notes": ["By Löwdin's projections, Bi's p orbital along the axis of Vzz holds 1.15 electrons, and the two across it 1.31 each on average. These counts move charge from anions to cations, so they compare only between sites with like neighbours, and to about 0.03 electron. In our tests an imbalance of under 0.2 electron followed the gradient poorly.", "At Y1, Y2, Y3, Y4, C1 and C2, a coarser mesh of k-points may change the gradient by up to a quarter, or by 0.04 × 10²¹ V/m² where it is small.", "Where the asymmetry is near 1, Vzz's sign and axis say little."]}, "run_times": {"this_property": ["r²SCAN single point with electric field gradients, 2 runs (13 atoms, spin-polarised, 800 eV cutoff): 2.5 min (320 k-points) and 5.8 min (625 k-points) on 16 vCPUs (AMD EPYC).", "r²SCAN single point (13 atoms, 320 k-points, spin-polarised): 61 s on 16 vCPUs (AMD EPYC).", "Together these used 2.5 vCPU-hours."]}}